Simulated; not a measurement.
{"material": "β-Al₁.₅In₀.₅O₃/β-Al₀.₅Ga₁.₅O₃ on β-Ga₂O₃(−201)", "family": "junctions of β-Ga₂O₃'s alloys", "design": {"substrate": "beta-Ga2O3", "face": "-201", "first": "beta-Al1.5In0.5O3", "second": "beta-Al0.5Ga1.5O3"}, "junction": "β-Al₁.₅In₀.₅O₃/β-Al₀.₅Ga₁.₅O₃ on β-Ga₂O₃(−201)", "structure": "β-gallia", "substrate": "β-Ga₂O₃", "face": "(−201)", "method": {"program": "dft", "version": "0.2.0 for most permittivities and relaxations of superlattices", "settings": "PAW at 520 eV. Each layer is relaxed in r²SCAN as a strained bulk crystal. Its band edges are those of a dielectric-dependent hybrid, which is PBE0 with its share of exact exchange set once to the inverse of the layer's electronic permittivity in r²SCAN. r²SCAN adds the shifts from a finer k-mesh and from spin–orbit coupling. The potentials at the atoms of an r²SCAN superlattice line up the two layers, whose middles are held while the interfaces relax, and the barriers are the mean of its two interfaces'."}, "check_against_measurements": {"summary": "The barrier for electrons was compared with 10 measured junctions of β-(Al,Ga)₂O₃ on β-Ga₂O₃ (Bhuiyan et al., 2020, 2021 and 2023; Wakabayashi et al., 2018), each a valence offset from photoemission plus measured gaps, with up to 52% Al, which was rounded to eighths. Its mean error was 0.07 eV in a value and 0.12 eV in a change between two junctions, but nine of the ten come from one laboratory and are uncertain by 0.15 to 0.2 eV, and four are on (100), which isn't offered here since its calculated value depends by up to 0.2 eV on where the alloy's cell is cut. The barrier for holes, on which the type of alignment rests, failed its check, and the face's effect, alloys with In or more Al, other substrates and the gaps are unchecked.", "properties": {"barrier for electrons": {"bar": "met", "least_change_taken_as_resolved": "0.2 eV"}}, "failed": {"barrier for holes": "an error in a change of 0.133 eV, against a bar of 0.06 and 0.125 for predicting no change"}}, "warnings": "An alloy is one small ordered cell, the interfaces are undoped, and the atoms don't vibrate. Whether a layer could be grown, or would relax its strain, separate or take another structure, is untested.", "definitions": "The barrier for electrons is the second layer's conduction edge less the first's, and that for holes is the first's valence edge less the second's. Of the four methods, the last is the result, and the only one that the check against measurements speaks of. The substrate only sets the lattice in the plane. Strain is positive under tension, against a lattice that in an alloy is interpolated linearly between calculated ones.", "barriers_from_the_first_layer_into_the_second_eV": {"r²SCAN": {"electrons": -0.629, "holes": 0.183}, "HSE06": {"electrons": -0.529, "holes": 0.152}, "dielectric-dependent hybrid": {"electrons": -0.631, "holes": -0.066}, "that hybrid with spin–orbit coupling": {"electrons": -0.632, "holes": -0.066}}, "calculated_alignment": "between straddling and staggered, as one barrier is under 0.1 eV", "layers": [{"material": "β-Al₁.₅In₀.₅O₃", "is_an_ordered_model_of_an_alloy": true, "strains_along_the_cell_vectors_in_the_plane_percent": [-0.7, 0.13], "principal_strains_in_the_plane_percent": [-0.7, 0.13], "strain_along_the_growth_percent": 0.64, "mean_bonds_A": {"In–O": 2.135, "Al–O": 1.966, "Al–O in tetrahedra": 1.773}, "electronic_permittivity_r2scan": 3.22, "share_of_exact_exchange": 0.311, "orbitals_of_the_edges_r2scan": {"valence": {"O 2p": 0.969, "Al 3p": 0.02}, "conduction": {"O 2s": 0.283, "O 2p": 0.094, "In 5s": 0.316, "In 5p": 0.022, "Al 3s": 0.277, "Al 3p": 0.008}}, "gap_eV": {"r²SCAN": 3.689, "HSE06": 4.748, "dielectric-dependent hybrid": 6.105, "that hybrid with spin–orbit coupling": 6.107}, "structure_before_relaxing_A": {"symbols": ["O", "O", "O", "O", "O", "O", "O", "O", "O", "O", "O", "O", "In", "Al", "In", "Al", "Al", "Al", "Al", "Al"], "cell": [[14.736743, 0.0, 0.0], [0.0, 3.039, 0.0], [3.419624, 0.0, 4.662337]], "positions": [[3.291515, 0.0, 1.011727], [10.659887, 1.5195, 1.011727], [13.057498, 0.0, 1.025714], [5.689126, 1.5195, 1.025714], [8.215625, 0.0, 1.235519], [15.583997, 1.5195, 1.235519], [9.940742, 0.0, 3.426818], [2.57237, 1.5195, 3.426818], [5.098869, 0.0, 3.636623], [12.467241, 1.5195, 3.636623], [14.864852, 0.0, 3.65061], [7.496481, 1.5195, 3.65061], [5.031011, 0.0, 0.027974], [12.399382, 1.5195, 0.027974], [13.125357, 0.0, 4.634363], [5.756985, 1.5195, 4.634363], [14.726992, 0.0, 1.795], [7.35862, 1.5195, 1.795], [3.429376, 0.0, 2.867337], [10.797747, 1.5195, 2.867337]]}, "structure_after_relaxing_A": {"symbols": ["O", "O", "O", "O", "O", "O", "O", "O", "O", "O", "O", "O", "In", "Al", "In", "Al", "Al", "Al", "Al", "Al"], "cell": [[14.736743, 0.0, 0.0], [0.0, 3.039, 0.0], [3.430259, 0.0, 4.684095]], "positions": [[3.108828, -0.0, 1.102677], [10.919621, 1.5195, 1.043798], [13.232139, 0.0, 0.911394], [5.725048, 1.5195, 1.155835], [8.078331, -0.0, 1.393071], [15.531654, 1.5195, 1.266395], [10.088671, 0.0, 3.291024], [2.635349, 1.5195, 3.4177], [4.934863, -0.0, 3.772701], [12.441954, 1.5195, 3.52826], [15.058174, 0.0, 3.581418], [7.247382, 1.5195, 3.640297], [4.973651, -0.0, -0.023562], [12.570329, 1.5195, -0.033786], [13.193351, 0.0, 4.707657], [5.596673, 1.5195, 4.717881], [14.787523, 0.0, 1.78316], [7.28873, 1.5195, 1.870573], [3.379479, -0.0, 2.900934], [10.878273, 1.5195, 2.813522]]}}, {"material": "β-Al₀.₅Ga₁.₅O₃", "is_an_ordered_model_of_an_alloy": true, "strains_along_the_cell_vectors_in_the_plane_percent": [0.95, 1.06], "principal_strains_in_the_plane_percent": [0.95, 1.06], "strain_along_the_growth_percent": -0.75, "mean_bonds_A": {"Al–O": 1.952, "Ga–O": 2.0, "Ga–O in tetrahedra": 1.849}, "electronic_permittivity_r2scan": 3.57, "share_of_exact_exchange": 0.28, "orbitals_of_the_edges_r2scan": {"valence": {"O 2p": 0.984, "Ga 3d": 0.01}, "conduction": {"O 2s": 0.305, "O 2p": 0.045, "Al 3s": 0.078, "Ga 4s": 0.562, "Ga 4p": 0.009}}, "gap_eV": {"r²SCAN": 3.244, "HSE06": 4.371, "dielectric-dependent hybrid": 5.409, "that hybrid with spin–orbit coupling": 5.409}, "structure_before_relaxing_A": {"symbols": ["O", "O", "O", "O", "O", "O", "O", "O", "O", "O", "O", "O", "Al", "Ga", "Al", "Ga", "Ga", "Ga", "Ga", "Ga"], "cell": [[14.736743, 0.0, 0.0], [0.0, 3.039, 0.0], [3.377972, 0.0, 4.624077]], "positions": [[3.282477, 0.0, 1.003425], [10.650848, 1.5195, 1.003425], [13.048335, 0.0, 1.017297], [5.679963, 1.5195, 1.017297], [8.204587, 0.0, 1.22538], [15.572959, 1.5195, 1.22538], [9.910128, 0.0, 3.398696], [2.541756, 1.5195, 3.398696], [5.066381, 0.0, 3.60678], [12.434753, 1.5195, 3.60678], [14.832239, 0.0, 3.620652], [7.463867, 1.5195, 3.620652], [5.030761, 0.0, 0.027744], [12.399132, 1.5195, 0.027744], [13.083955, 0.0, 4.596332], [5.715583, 1.5195, 4.596332], [14.710956, 0.0, 1.78027], [7.342584, 1.5195, 1.78027], [3.40376, 0.0, 2.843807], [10.772131, 1.5195, 2.843807]]}, "structure_after_relaxing_A": {"symbols": ["O", "O", "O", "O", "O", "O", "O", "O", "O", "O", "O", "O", "Al", "Ga", "Al", "Ga", "Ga", "Ga", "Ga", "Ga"], "cell": [[14.736743, 0.0, 0.0], [0.0, 3.039, 0.0], [3.438344, 0.0, 4.616815]], "positions": [[3.378862, -0.0, 0.982559], [10.616387, 1.5195, 1.002012], [13.048662, 0.0, 1.018522], [5.714154, 1.5195, 0.951101], [8.254055, -0.0, 1.183468], [15.601822, 1.5195, 1.215454], [9.921033, 0.0, 3.433347], [2.573265, 1.5195, 3.401361], [5.126425, -0.0, 3.598293], [12.460933, 1.5195, 3.665714], [14.796225, 0.0, 3.634257], [7.5587, 1.5195, 3.614803], [5.054068, 0.0, 0.006472], [12.36268, 1.5195, 0.022532], [13.121019, -0.0, 4.610343], [5.812408, 1.5195, 4.594283], [14.721225, 0.0, 1.770674], [7.374949, 1.5195, 1.746745], [3.453862, -0.0, 2.846142], [10.800138, 1.5195, 2.87007]]}}], "superlattice": {"thicknesses_A": {"β-Al₀.₅Ga₁.₅O₃": 13.9, "β-Al₁.₅In₀.₅O₃": 14.1}, "atoms_held": [1, 4, 7, 10, 13, 16, 19, 22, 25, 28, 31, 34, 37, 40, 43, 46, 49, 52, 55, 58, 61, 64, 67, 70, 73, 76, 79, 82, 85, 88, 91, 94, 97, 100, 103, 106, 109, 112, 115, 118], "structure_before_relaxing_A": {"symbols": ["O", "O", "O", "O", "O", "O", "O", "O", "O", "O", "O", "O", "O", "O", "O", "O", "O", "O", "O", "O", "O", "O", "O", "O", "O", "O", "O", "O", "O", "O", "O", "O", "O", "O", "O", "O", "Al", "Al", "Al", "Ga", "Ga", "Ga", "Al", "Al", "Al", "Ga", "Ga", "Ga", "Ga", "Ga", "Ga", "Ga", "Ga", "Ga", "Ga", "Ga", "Ga", "Ga", "Ga", "Ga", "O", "O", "O", "O", "O", "O", "O", "O", "O", "O", "O", "O", "O", "O", "O", "O", "O", "O", "O", "O", "O", "O", "O", "O", "O", "O", "O", "O", "O", "O", "O", "O", "O", "O", "O", "O", "In", "In", "In", "Al", "Al", "Al", "In", "In", "In", "Al", "Al", "Al", "Al", "Al", "Al", "Al", "Al", "Al", "Al", "Al", "Al", "Al", "Al", "Al"], "cell": [[14.736743, 0.0, 0.0], [0.0, 3.039, 0.0], [5.869066, 0.0, 27.90273]], "positions": [[3.378862, 0.0, 0.982559], [6.817206, 0.0, 5.599374], [10.25555, 0.0, 10.216189], [10.616387, 1.5195, 1.002012], [14.054731, 1.5195, 5.618827], [2.756332, 1.5195, 10.235642], [13.048662, 0.0, 1.018522], [1.750263, 0.0, 5.635337], [5.188607, 0.0, 10.252152], [5.714154, 1.5195, 0.951101], [9.152498, 1.5195, 5.567916], [12.590842, 1.5195, 10.184731], [8.254055, 0.0, 1.183468], [11.692399, 0.0, 5.800283], [15.130743, 0.0, 10.417098], [0.865079, 1.5195, 1.215454], [4.303423, 1.5195, 5.832269], [7.741767, 1.5195, 10.449084], [9.921033, 0.0, 3.433347], [13.359377, 0.0, 8.050162], [16.797721, 0.0, 12.666977], [2.573265, 1.5195, 3.401361], [6.011609, 1.5195, 8.018176], [9.449953, 1.5195, 12.634991], [5.126425, 0.0, 3.598293], [8.564769, 0.0, 8.215108], [12.003113, 0.0, 12.831923], [12.460933, 1.5195, 3.665714], [15.899277, 1.5195, 8.282529], [4.600878, 1.5195, 12.899344], [14.796225, 0.0, 3.634257], [3.497826, 0.0, 8.251072], [6.93617, 0.0, 12.867887], [7.5587, 1.5195, 3.614803], [10.997044, 1.5195, 8.231618], [14.435388, 1.5195, 12.848433], [5.054068, 0.0, 0.006472], [8.492412, 0.0, 4.623287], [11.930756, 0.0, 9.240102], [12.36268, 1.5195, 0.022532], [1.064281, 1.5195, 4.639347], [4.502625, 1.5195, 9.256162], [13.121019, 0.0, 4.610343], [16.559363, 0.0, 9.227158], [5.260964, 0.0, 13.843973], [5.812408, 1.5195, 4.594283], [9.250752, 1.5195, 9.211098], [12.689096, 1.5195, 13.827913], [14.721225, 0.0, 1.770674], [3.422826, 0.0, 6.387489], [6.86117, 0.0, 11.004304], [7.374949, 1.5195, 1.746745], [10.813293, 1.5195, 6.36356], [14.251637, 1.5195, 10.980375], [3.453862, 0.0, 2.846142], [6.892206, 0.0, 7.462957], [10.33055, 0.0, 12.079772], [10.800138, 1.5195, 2.87007], [14.238482, 1.5195, 7.486885], [2.940083, 1.5195, 12.1037], [13.42386, 0.0, 14.953122], [16.854119, 0.0, 19.637217], [5.547635, 0.0, 24.321312], [6.49791, 1.5195, 14.894243], [9.928169, 1.5195, 19.578338], [13.358428, 1.5195, 24.262433], [8.810428, 0.0, 14.761839], [12.240687, 0.0, 19.445934], [15.670946, 0.0, 24.130029], [16.04008, 1.5195, 15.00628], [4.733596, 1.5195, 19.690375], [8.163855, 1.5195, 24.37447], [3.65662, 0.0, 15.243516], [7.086879, 0.0, 19.927611], [10.517138, 0.0, 24.611706], [11.109943, 1.5195, 15.11684], [14.540202, 1.5195, 19.800935], [17.970461, 1.5195, 24.48503], [5.66696, 0.0, 17.141469], [9.097219, 0.0, 21.825564], [12.527478, 0.0, 26.509659], [12.950381, 1.5195, 17.268145], [16.38064, 1.5195, 21.95224], [19.810899, 1.5195, 26.636335], [15.249895, 0.0, 17.623146], [18.680154, 0.0, 22.307241], [7.37367, 0.0, 26.991336], [8.020243, 1.5195, 17.378705], [11.450502, 1.5195, 22.0628], [14.880761, 1.5195, 26.746895], [10.636463, 0.0, 17.431863], [14.066722, 0.0, 22.115958], [17.496981, 0.0, 26.800053], [17.562414, 1.5195, 17.490742], [6.25593, 1.5195, 22.174837], [9.686189, 1.5195, 26.858932], [15.288683, 0.0, 13.826883], [3.982199, 0.0, 18.510978], [7.412458, 0.0, 23.195073], [8.148618, 1.5195, 13.816659], [11.578877, 1.5195, 18.500754], [15.009136, 1.5195, 23.184849], [8.77164, 0.0, 18.558102], [12.201899, 0.0, 23.242197], [9.763092, 0.0, 0.023562], [15.911705, 1.5195, 18.568326], [19.341964, 1.5195, 23.252421], [2.166414, 1.5195, 0.033786], [10.365812, 0.0, 15.633605], [13.796071, 0.0, 20.3177], [17.22633, 0.0, 25.001795], [17.603762, 1.5195, 15.721018], [6.297278, 1.5195, 20.405113], [9.727537, 1.5195, 25.089208], [13.694511, 0.0, 16.751379], [17.12477, 0.0, 21.435474], [5.818286, 0.0, 26.119569], [6.456562, 1.5195, 16.663967], [9.886821, 1.5195, 21.348062], [13.31708, 1.5195, 26.032157]]}, "structure_after_relaxing_A": {"symbols": ["O", "O", "O", "O", "O", "O", "O", "O", "O", "O", "O", "O", "O", "O", "O", "O", "O", "O", "O", "O", "O", "O", "O", "O", "O", "O", "O", "O", "O", "O", "O", "O", "O", "O", "O", "O", "Al", "Al", "Al", "Ga", "Ga", "Ga", "Al", "Al", "Al", "Ga", "Ga", "Ga", "Ga", "Ga", "Ga", "Ga", "Ga", "Ga", "Ga", "Ga", "Ga", "Ga", "Ga", "Ga", "O", "O", "O", "O", "O", "O", "O", "O", "O", "O", "O", "O", "O", "O", "O", "O", "O", "O", "O", "O", "O", "O", "O", "O", "O", "O", "O", "O", "O", "O", "O", "O", "O", "O", "O", "O", "In", "In", "In", "Al", "Al", "Al", "In", "In", "In", "Al", "Al", "Al", "Al", "Al", "Al", "Al", "Al", "Al", "Al", "Al", "Al", "Al", "Al", "Al"], "cell": [[14.736743, 0.0, 0.0], [0.0, 3.039, 0.0], [5.869066, 0.0, 27.90273]], "positions": [[3.286797, 0.0, 0.919633], [6.817206, 0.0, 5.599374], [10.240803, 0.0, 10.228482], [10.808689, 1.5195, 1.040275], [14.054731, 1.5195, 5.618827], [2.778974, 1.5195, 10.194813], [13.160799, 0.0, 0.929851], [1.750263, 0.0, 5.635337], [5.184561, 0.0, 10.294486], [5.596714, 1.5195, 0.88513], [9.152498, 1.5195, 5.567916], [12.568852, 1.5195, 10.168056], [8.027267, 0.0, 1.281782], [11.692399, 0.0, 5.800283], [15.135157, 0.0, 10.437767], [0.947466, 1.5195, 1.206523], [4.303423, 1.5195, 5.832269], [7.719595, 1.5195, 10.441898], [9.916618, 0.0, 3.412678], [13.359377, 0.0, 8.050162], [17.024508, 0.0, 12.568663], [2.595438, 1.5195, 3.408547], [6.011609, 1.5195, 8.018176], [9.367566, 1.5195, 12.643922], [5.130472, 0.0, 3.555959], [8.564769, 0.0, 8.215108], [11.890976, 0.0, 12.920594], [12.482923, 1.5195, 3.682389], [15.899277, 1.5195, 8.282529], [4.718318, 1.5195, 12.965315], [14.810973, 0.0, 3.621963], [3.497826, 0.0, 8.251072], [7.028235, 0.0, 12.930812], [7.536058, 1.5195, 3.655632], [10.997044, 1.5195, 8.231618], [14.243086, 1.5195, 12.81017], [4.953484, 0.0, -0.053398], [8.492412, 0.0, 4.623287], [11.913405, 0.0, 9.236299], [12.504712, 1.5195, -0.086239], [1.064281, 1.5195, 4.639347], [4.516541, 1.5195, 9.24503], [13.13837, 0.0, 4.614146], [16.559363, 0.0, 9.227158], [5.361548, 0.0, 13.903843], [5.798491, 1.5195, 4.605415], [9.250752, 1.5195, 9.211098], [12.547063, 1.5195, 13.936684], [14.79382, 0.0, 1.74431], [3.422826, 0.0, 6.387489], [6.874487, 0.0, 11.064717], [7.175589, 1.5195, 1.823243], [10.813293, 1.5195, 6.36356], [14.218963, 1.5195, 10.950735], [3.440545, 0.0, 2.785728], [6.892206, 0.0, 7.462957], [10.257955, 0.0, 12.106136], [10.832812, 1.5195, 2.89971], [14.238482, 1.5195, 7.486885], [3.139443, 1.5195, 12.027202], [13.503088, 0.0, 15.008028], [16.854119, 0.0, 19.637217], [5.549678, 0.0, 24.306352], [6.317437, 1.5195, 14.882607], [9.928169, 1.5195, 19.578338], [13.299866, 1.5195, 24.321756], [8.708433, 0.0, 14.842402], [12.240687, 0.0, 19.445934], [15.653026, 0.0, 24.110892], [16.183098, 1.5195, 15.022435], [4.733596, 1.5195, 19.690375], [8.161296, 1.5195, 24.402801], [3.886177, 0.0, 15.146812], [7.086879, 0.0, 19.927611], [10.493071, 0.0, 24.559589], [11.034206, 1.5195, 15.137216], [14.540202, 1.5195, 19.800935], [17.968389, 1.5195, 24.475796], [5.691028, 0.0, 17.193586], [9.097219, 0.0, 21.825564], [12.297921, 0.0, 26.606363], [12.952452, 1.5195, 17.277379], [16.38064, 1.5195, 21.95224], [19.886636, 1.5195, 26.615959], [15.267815, 0.0, 17.642283], [18.680154, 0.0, 22.307241], [7.475665, 0.0, 26.910773], [8.022802, 1.5195, 17.350374], [11.450502, 1.5195, 22.0628], [14.737743, 1.5195, 26.73074], [10.63442, 0.0, 17.446823], [14.066722, 0.0, 22.115958], [17.417753, 0.0, 26.745147], [17.620975, 1.5195, 17.431419], [6.25593, 1.5195, 22.174837], [9.866661, 1.5195, 26.870568], [15.371612, 0.0, 13.87128], [3.982199, 0.0, 18.510978], [7.428604, 0.0, 23.195985], [8.010634, 1.5195, 13.924712], [11.578877, 1.5195, 18.500754], [14.989709, 1.5195, 23.189044], [8.755494, 0.0, 18.55719], [12.201899, 0.0, 23.242197], [9.680163, 0.0, -0.020835], [15.931133, 1.5195, 18.564131], [19.341964, 1.5195, 23.252421], [2.304398, 1.5195, -0.074267], [10.297239, 0.0, 15.669592], [13.796071, 0.0, 20.317701], [17.207514, 0.0, 24.951219], [17.792379, 1.5195, 15.641899], [6.297278, 1.5195, 20.405113], [9.752744, 1.5195, 25.092214], [13.713328, 0.0, 16.801957], [17.12477, 0.0, 21.435475], [5.88686, 0.0, 26.083583], [6.431354, 1.5195, 16.660961], [9.886821, 1.5195, 21.348062], [13.128462, 1.5195, 26.111276]]}}, "run_times": ["r²SCAN relaxation of a strained layer in the DFT code, 2 runs (20 atoms): 30 to 45 s each on 16 vCPUs (AMD EPYC, Intel Xeon).", "r²SCAN bands and permittivity of a strained layer in the DFT code, 2 runs (20 atoms): 51 to 75 s each on 16 vCPUs (AMD EPYC).", "r²SCAN, HSE06, dielectric-dependent hybrid and spin–orbit levels of a strained layer in the DFT code, 2 runs (20 atoms): 57 to 83 s each on 16 vCPUs (AMD EPYC).", "r²SCAN relaxation of the superlattice (120 atoms): 39 s on 16 vCPUs (AMD EPYC)."]}